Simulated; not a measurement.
{"formula": "Rb3VCl6", "space_group": "C2/c", "property": "relaxed structure and formation energy", "method": {"name": "r²SCAN+U+rVV10 (U = 1 eV on V)", "program": "dft", "known_error": "On oxides and halides with a U in our tests, it missed measured formation enthalpies by 0.03 eV per atom and volumes by 2% on average. Its competing phases and elements may have used any of our builds. Put on one zero, their energies agreed within 0.13 meV per atom in nine of ten, but about one magnetic run in fifty ended in another state."}, "notes": ["A learned potential took the relaxation's first steps, and DFT finished it. No distortion of lower symmetry was looked for, except any that an order of spins or orbitals brings, so the crystal may be unstable against one.", "The hull is built from a list of measured and predicted phases of these elements, in the same method. Most of those were relaxed by a learned potential and then loosely by DFT, which in a few left the potential's cell as it was.", "The energies of the metals with a U, and of O₂, F₂ and Cl₂, each have a shift that is fitted to measured formation enthalpies.", "A label such as Rb1 counts that element's sites, in the structure's order.", "The formation energy is relative to bcc Rb, V's fitted energy and Cl₂'s fitted energy.", "In our tests on five chlorides and bromides, the gap in r²SCAN with a U was up to 1.5 eV too narrow.", "r²SCAN+U+rVV10 can choose the wrong magnetic order, or give one to a crystal that really has none."], "caution": "Some of these results are doubtful; see the notes after them.", "structure": {"cell": {"a": 25.002, "b": 7.593, "c": 12.135, "beta": 99.89}, "sites": [["Rb", "8f", 0.0515, 0.2487, 0.9339], ["Rb", "8f", 0.1539, 0.3165, 0.6458], ["Rb", "8f", 0.1617, 0.1885, 0.2991], ["V", "4c", 0.25, 0.25, 0], ["V", "4e", 0, 0.2189, 0.25], ["Cl", "8f", 0.0552, 0.0118, 0.689], ["Cl", "8f", 0.0551, 0.4443, 0.1847], ["Cl", "8f", 0.0563, 0.2244, 0.4285], ["Cl", "8f", 0.1758, 0.4404, 0.9226], ["Cl", "8f", 0.1825, 0.0441, 0.035], ["Cl", "8f", 0.2499, 0.1176, 0.82]], "relaxed_in": "r²SCAN+U+rVV10 (U = 1 eV on V)", "before_relaxation": {"source": "a calculated one from the Materials Cloud three-dimensional crystals database, as copied in the data set Massive Atomic Diversity", "space_group": "C2/c", "cell": {"a": 24.767, "b": 7.626, "c": 12.185, "beta": 100}, "sites": [["Rb", "8f", 0.052, 0.2364, 0.9391], ["Rb", "8f", 0.1532, 0.3183, 0.6461], ["Rb", "8f", 0.1627, 0.1903, 0.3019], ["V", "4c", 0.25, 0.25, 0], ["V", "4e", 0, 0.2143, 0.25], ["Cl", "8f", 0.0554, 0.0121, 0.6912], ["Cl", "8f", 0.0549, 0.4353, 0.1862], ["Cl", "8f", 0.056, 0.2166, 0.4266], ["Cl", "8f", 0.1754, 0.4346, 0.9235], ["Cl", "8f", 0.1848, 0.0426, 0.0371], ["Cl", "8f", 0.2497, 0.1206, 0.8225]]}}, "values": {"formation_energy_eV_per_atom": -2.006, "energy_above_hull_meV_per_atom": 0, "band_gap_eV": 1.57, "gap_is_direct": true, "least_direct_gap_eV": 1.57, "density_g_per_cm3": 3.04, "volume_Å3_per_atom": 28.37, "magnetic_order": "ferromagnetic", "kind_of_order_is_decided_in_this_method": false, "net_moment_μB_per_formula_unit": 2.0, "dimensions_of_bonding": 3, "is_polar": false, "nearest_neighbours_Å": {"V–Cl": 2.37, "Rb–Cl": 3.16}, "neighbours": {"Rb1": "11 Cl at 3.35 to 4.00 Å", "Rb2": "8 Cl at 3.17 to 3.49 Å", "Rb3": "8 Cl at 3.16 to 3.51 Å", "V1 and V2": "6 Cl at 2.37 to 2.42 Å [VCl₆ octahedron, angles 87 to 93°]", "Cl1, Cl2 and Cl3": "1 V at 2.37 to 2.42 Å and 5 Rb at 3.16 to 4.00 Å", "Cl4, Cl5 and Cl6": "1 V at 2.39 to 2.41 Å and 4 Rb at 3.18 to 3.64 Å"}, "shortest_distances_of_other_pairs_Å": {"Rb–V": 3.99}, "lowest_mixture_of_other_formulas": [{"formula": "Rb3V2Cl9", "space_group": "P6_3/mmc", "share_of_atoms": 0.7, "formation_energy_eV_per_atom": -1.888, "structure_is_by_analogy": true}, {"formula": "RbCl", "space_group": "Pm-3m", "share_of_atoms": 0.3, "formation_energy_eV_per_atom": -2.226, "structure_is_from": "the Materials Project"}], "energy_above_that_mixture_meV_per_atom": -17}, "notes_on_the_results": {"notes": ["The lowest orders that were compared lie within 1 meV per magnetic atom of each other, so in this method the crystal would order only below about 10 K, if at all, unless other pairs of spins couple more strongly.", "The RbCl in the mixture lies 5 meV per atom below its usual form, which is in space group Fm-3m (COD 9009736).", "Another structure of this formula, one built by analogy with a form of Rb₃TlCl₆, in space group P2_1/c, is level with the crystal, and has nearly the same volume.", "The magnetic order is undecided, since the lowest states are too close to rank with confidence.", "Occupations of the d shells' natural orbitals, out of 1 for each spin, with U = 1 eV on V: V1, majority 0.99 × 2, 0.29, 0.28, 0.12 and minority 0.23 × 2, 0.08, 0.07, 0.06; V2, majority 0.99 × 2, 0.30, 0.27, 0.13 and minority 0.24, 0.22, 0.09, 0.07, 0.06.", "The electrons with a U may settle in several states, and this is the lowest that a search found in this cell. The orbitals with a U have less symmetry than the starting structure, and the atoms were free to follow.", "The band gap is direct, at Γ. Both edges of the gap belong to the majority spin."]}, "run_times": {"relaxation_and_ground_state": ["The learned potential PET-OMat, first guess at the structure, which DFT may not use (40 atoms): 12 s on 4 vCPUs (Intel Xeon).", "r²SCAN+U+rVV10 single point, 20 runs: from 20 s (40 atoms, 9 k-points, light settings) to 3.0 min (40 atoms, 36 k-points, spin-polarised) on 16 vCPUs (AMD EPYC), summing to 15 min.", "r²SCAN+U+rVV10 search for the lowest filling of the orbitals, 3 runs (40 atoms, 4 k-points, spin-polarised, light settings): 64 s to 18 min each on 16 vCPUs (AMD EPYC), summing to 28 min.", "r²SCAN+U+rVV10 relaxation, 6 runs (40 atoms, spin-polarised): from 40 s (9 k-points, 2 steps) to 4.0 min (36 k-points, 2 steps) on 16 vCPUs (AMD EPYC), summing to 11 min.", "r²SCAN+U+rVV10 single point with band energies, 2 runs (40 atoms, 36 k-points, spin-polarised): 1.7 min (bands at 13 k-points) and 2.3 min (bands at 37 k-points) on 16 vCPUs (AMD EPYC).", "Together these used 16 vCPU-hours."]}}